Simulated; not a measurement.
{"formula": "MgNi9Sb2", "space_group": "P4/mmm", "property": "magnetocrystalline anisotropy and orbital moments", "method": {"name": "r²SCAN with spin–orbit coupling, in the projected form, by second variation, summed by tetrahedra, without the spins' canting", "program": "dft", "known_error": "On 20 ferromagnetic metals in our tests, given their measured structures and orders, it had the measured easy direction for 16 and the anisotropy constant within a factor of two for 10, but another order can reverse its sign. r²SCAN has no unique form for spins that can tilt. On 60 random magnets with small cells, in the DFT code but with smearing, older PAW data and coarser k-meshes, the spin–orbit part in its multicollinear form, which we trust less, differed from the projected form's by a median of 21%, and had the other sign for 6."}, "notes": ["The anisotropy is for 0 K, and includes the dipolar energy. We haven't tested the orbital moments against measurements.", "An element's sites are numbered as they come in the structure.", "The remaining notes are on the crystal's structure and ground state.", "r²SCAN can give a metal moments that are too large, or that the real one lacks, and can choose the wrong order."], "structure": {"cell": {"a": 3.673, "c": 10.923}, "sites": [["Mg", "1a", 0, 0, 0], ["Ni", "1c", 0.5, 0.5, 0], ["Ni", "2e", 0, 0.5, 0.5], ["Ni", "2h", 0.5, 0.5, 0.3355], ["Ni", "4i", 0, 0.5, 0.1629], ["Sb", "2g", 0, 0, 0.3272]], "relaxed_in": "r²SCAN", "starting_structure": "a calculated one from the Alexandria database"}, "values": {"anisotropy_constant_MJ_per_m3": -0.064, "anisotropy_energy_meV_per_magnetic_atom": -0.059, "easy_plane_at_right_angles_to": "c", "direction_is_clear_of_the_k_point_error": true, "spin_magnetisation_T": 0.07, "orbital_moments_μB": {"spins along c": {"Ni1": 0.031, "Ni2": 0.025, "Ni3": 0.002, "Ni4": 0.022}, "spins along a": {"Ni1": 0.051, "Ni2": 0.013, "Ni3": 0.003, "Ni4": 0.017}}}, "ground_state": {"method": "r²SCAN", "program": "dft", "energy_above_hull_meV_per_atom": 59, "magnetic_order": "ferromagnetic"}, "notes_on_the_results": {"notes": ["Spin–orbit coupling is added to the collinear state by second variation. In r²SCAN the spin moments within atomic spheres are Ni1 0.56, Ni2 −0.24, Ni4 0.28 μB.", "The spins lie in the plane at right angles to c. Along c they cost 0.059 meV per magnetic atom more, so K = −0.064 MJ/m³, to within about 0.015 from the k-points and how they are summed.", "In meV per magnetic atom, the energy along a less that along c is made of −0.0250 from spin–orbit coupling in second variation with smearing, −0.0267 from removing the smearing and −0.0073 from the dipolar fields between the atoms (without a sample's shape). Half the change in each element's spin–orbit energy is Mg +0.0000, Ni +0.0097, Sb −0.0318. That splits what two elements cause together equally between them, and would add up to the first part if second order were exact. The shares leave out what removing the smearing adds, so they are at best a rough guide to which element causes the anisotropy.", "Orbital moments are means over a site's atoms, projected on orthogonalised (Löwdin) atomic orbitals, in second variation, and positive where parallel to the atom's spin.", "The anisotropy field 2|K|/M would be 2.20 T, but no field, magnetic hardness or energy product is given as a value where μ₀M is under 0.2 T.", "The dipolar part is summed over the spin density of the run without spin–orbit coupling. It leaves out each atom's field on itself, taking an atom to be all the points that lie nearest to it.", "In its projected form, r²SCAN sees the spin density only along the direction that is being tested, so a tilt of the spins away from that direction has no exchange field. Symmetry lets the spins cant when they lie along some of these directions. The projected form leaves out the energy of that canting, which can exceed the whole anisotropy, and reverse its sign.", "The finest k-mesh has 2,304 points. The directions' energies are summed on it by tetrahedra, which have no smearing but converge more slowly with the k-mesh. The density, the spin and orbital moments and the elements' shares have a Gaussian smearing of 0.1 eV. The PAW data and the cutoff, of 528 eV, are the defaults of the DFT code."]}, "run_times": {"this_property": ["r²SCAN single point (12 atoms, 288 k-points, spin-polarised): 32 s on 4 vCPUs (Intel Xeon).", "NumPy and SciPy, dipolar sum over the spin density: 8 s on 4 vCPUs (Intel Xeon).", "r²SCAN single point with force-theorem magnetic anisotropy, continued from the converged state (12 atoms, 288 k-points, 2,304-point k-mesh for the non-self-consistent bands, spin-polarised): 4.8 min on 4 vCPUs (Intel Xeon).", "Together these used 22 vCPU-minutes."]}}